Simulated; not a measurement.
{"formula": "LaCo3P2", "space_group": "Pmmn", "property": "electric field gradients and quadrupole couplings", "method": {"name": "r²SCAN", "program": "dft", "known_error": "In our tests on 74 crystals, none a known magnet or with a U, 83 quadrupole couplings lay typically 10% from the measured ones, but small ones can be far off, and in four salts with nearly degenerate d orbitals Fe's Mössbauer splittings were mostly 1.6 to 3 times too large."}, "notes": ["The gradients are for atoms at rest. Vzz is the tensor's principal value of largest size. A coupling is the size of eQVzz/h, for the isotope's tabulated quadrupole moment Q (Stone, IAEA, INDC(NDS)-0833, 2021). A site's number counts its element's sites in the structure's order.", "The gradients are those of the magnetic state, whose order, uneven filling of the orbitals or slight distortion can give a site a gradient or an asymmetry that the structure's symmetry forbids. Where it makes a site's atoms differ, the largest is given. An NQR line leaves out the hyperfine field of that order, which would split it.", "The remaining notes are on the crystal's structure and ground state.", "r²SCAN puts the magnetic metals Cr, Fe and Co too low in energy beside many of their compounds, so one that has been made can seem unstable, most of all where that element is among its competing phases.", "r²SCAN can give a metal moments that are too large, or that the real one lacks, and can choose the wrong order."], "caution": "Some of these results are doubtful; see the notes after them.", "values": {"sites": {"La1": {"Vzz_1e21_V_per_m2": 4.86, "asymmetry": 0.1, "isotope": "139La", "quadrupole_coupling_size_MHz": 24.2, "highest_NQR_line_MHz": 5.19}, "La2": {"Vzz_1e21_V_per_m2": 8.04, "asymmetry": 0.36, "isotope": "139La", "quadrupole_coupling_size_MHz": 40.0, "highest_NQR_line_MHz": 8.47}, "Co1": {"Vzz_1e21_V_per_m2": -2.13, "asymmetry": 0.95, "Vzz_axis": "along c", "isotope": "59Co", "quadrupole_coupling_size_MHz": 21.6, "highest_NQR_line_MHz": 4.18}, "Co2": {"Vzz_1e21_V_per_m2": -2.99, "asymmetry": 0.15, "Vzz_axis": "along c (towards a neighbouring P)", "isotope": "59Co", "quadrupole_coupling_size_MHz": 30.3, "highest_NQR_line_MHz": 6.48}, "Co3": {"Vzz_1e21_V_per_m2": 9.7, "asymmetry": 0.11, "Vzz_axis": "along a", "isotope": "59Co", "quadrupole_coupling_size_MHz": 98.5, "highest_NQR_line_MHz": 21.1}, "Co4": {"Vzz_1e21_V_per_m2": -2.93, "asymmetry": 0.56, "Vzz_axis": "at 54° to its shortest bond (to P)", "isotope": "59Co", "quadrupole_coupling_size_MHz": 29.8, "highest_NQR_line_MHz": 6.17}, "Co5": {"Vzz_1e21_V_per_m2": -3.21, "asymmetry": 0.91, "Vzz_axis": "at 59° to its shortest bond (to P)", "isotope": "59Co", "quadrupole_coupling_size_MHz": 32.6, "highest_NQR_line_MHz": 6.37}, "Co6": {"Vzz_1e21_V_per_m2": -3.09, "asymmetry": 0.71, "Vzz_axis": "at 44° to its shortest bond (to P)", "isotope": "59Co", "quadrupole_coupling_size_MHz": 31.4, "highest_NQR_line_MHz": 6.36}, "P1": {"Vzz_1e21_V_per_m2": 2.2, "asymmetry": 0.31}, "P2": {"Vzz_1e21_V_per_m2": 1.29, "asymmetry": 0.48}, "P3": {"Vzz_1e21_V_per_m2": -3.48, "asymmetry": 0.29}, "P4": {"Vzz_1e21_V_per_m2": -1.32, "asymmetry": 0.82}}}, "structure": {"origin_choice": 2, "cell": {"a": 3.828, "b": 10.601, "c": 12.464}, "sites": [["La", "2a", 0.25, 0.25, 0.02], ["La", "4e", 0.25, 0.0669, 0.2921], ["Co", "2a", 0.25, 0.25, 0.4872], ["Co", "2b", 0.25, 0.75, 0.3504], ["Co", "2b", 0.25, 0.75, 0.7946], ["Co", "4e", 0.25, 0.1354, 0.7847], ["Co", "4e", 0.25, 0.5494, 0.0716], ["Co", "4e", 0.25, 0.5836, 0.5034], ["P", "2b", 0.25, 0.75, 0.1662], ["P", "2b", 0.25, 0.75, 0.6115], ["P", "4e", 0.25, 0.0977, 0.6009], ["P", "4e", 0.25, 0.549, 0.8891]], "relaxed_in": "r²SCAN", "starting_structure": "a guess, made by putting other elements into another crystal's structure, and relaxing or resizing it with learned potentials"}, "ground_state": {"method": "r²SCAN", "program": "dft", "energy_above_hull_meV_per_atom": 73, "magnetic_order": "ferrimagnetic"}, "notes_on_the_results": {"notes": ["By Löwdin's projections, Co3's d orbitals hold 8.02 electrons, and dxy + dx²−y² − (dxz + dyz)/2 − dz² is −0.13, with z along the axis of Vzz; Co5's d orbitals hold 7.97 electrons, and dxy + dx²−y² − (dxz + dyz)/2 − dz² is −0.18, with z along the axis of Vzz; Co6's d orbitals hold 7.98 electrons, and dxy + dx²−y² − (dxz + dyz)/2 − dz² is −0.12, with z along the axis of Vzz. These counts move charge from anions to cations, so they compare only between sites with like neighbours, and to about 0.03 electron. A positive imbalance makes Vzz more positive, but uneven p orbitals, which aren't counted, often outweigh it.", "At La1, La2, P1, P2, P3 and P4, a coarser mesh of k-points may change the gradient by up to a quarter, or by 0.04 × 10²¹ V/m² where it is small.", "Where the asymmetry is near 1, Vzz's sign and axis say little."]}, "run_times": {"this_property": ["r²SCAN single point with electric field gradients, 2 runs (36 atoms, spin-polarised): 1.8 min (108 k-points) and 7.7 min (216 k-points) on 16 vCPUs.", "r²SCAN single point (36 atoms, 192 k-points, spin-polarised): 9.4 min on 16 vCPUs (Intel Xeon).", "Together these used 5.0 vCPU-hours."]}}